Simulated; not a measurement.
{"formula": "Hf2Rh2Ag", "space_group": "P4/mbm", "property": "orbital make-up of the electronic states", "method": {"name": "r²SCAN, with Löwdin's projections of the states", "program": "our DFT code", "known_error": "In our tests on 61 crystals, our DFT code and VASP agreed within 0.05 eV on a centre and 1 point on a share nine times in ten, but another choice of orbitals often changes a share by 10 to 60% of itself, and typically moves a centre by 0.1 eV, or by 0.3 for an early metal's d and 0.7 for a metal's p."}, "notes": ["Our DFT code projects the states on free atoms' orbitals, made orthogonal by Löwdin's method, and our own script averages over energy, so counts and shares are approximate.", "A shell's centre is the mean energy of the middle 80% of its filled states, over all its element's atoms, and its marks are the means around their 10% and 90% points. Its count includes its share of the bonds, so a formally empty shell has one too.", "Energies are from the Fermi level, and states are counted down to −12 eV, or −17 for Hf 5d. A shell may have gaps between its marks, so its centre is a mean and needn't be a level. Weight in a distant band can pull a mark far out, and the centre too.", "Densities of states are of both spins, and are converged to about 5%, except beside narrow peaks and in dips. Those at the Fermi level are averaged over about 0.1 eV, so beside a steep edge they take in its tail.", "The rest of the states lies in shells that aren't named, such as most elements' outer s, or in no orbital, as between the atoms. Most metals' empty p shells aren't projected on, so their neighbours' counts and shares take in part of that weight.", "These states are calculated without spin–orbit coupling, which would split Hf 5d."], "values": {"filled_shells": {"Hf 5d": {"electrons_per_atom": 2.9, "centre_eV": -2.81, "lower_mark_eV": -5.1, "upper_mark_eV": -0.4}, "Rh 4d": {"electrons_per_atom": 8.3, "centre_eV": -3.02, "lower_mark_eV": -4.7, "upper_mark_eV": -1.7}, "Ag 4d": {"electrons_per_atom": 9.8, "centre_eV": -4.97, "lower_mark_eV": -5.6, "upper_mark_eV": -3.4}}, "states_at_the_fermi_level_per_eV_per_atom": 0.66, "mean_states_per_eV_per_atom_in_ranges_from_the_fermi_level": {"−1.5 to 0 eV": 0.48, "−0.3 to 0 eV": 0.59, "0 to 0.3 eV": 0.52, "0 to 1.5 eV": 0.58}, "shares_at_the_fermi_level_percent": {"Hf 5d": 61, "Rh 4d": 20, "Ag 4d": 1, "the rest": 18}, "states_at_the_fermi_level_per_eV_per_atom_of_its_element": {"Hf 5d": 1.0, "Rh 4d": 0.33, "Ag 4d": 0.041}}, "structure": {"cell": {"a": 7.536, "c": 3.138}, "sites": [["Hf", "4g", 0.1603, 0.6603, 0], ["Rh", "4h", 0.3628, 0.8628, 0.5], ["Ag", "2b", 0, 0, 0.5]], "relaxed_in": "r²SCAN", "starting_structure": "a calculated one from the Alexandria database"}, "ground_state": {"method": "r²SCAN", "program": "our DFT code", "energy_above_hull_meV_per_atom": 111, "magnetic_order": "none"}, "notes_on_the_results": {"notes": ["Within 1.5 eV of the Fermi level the density of states, per eV and atom and averaged over about 0.1 eV, is highest (0.87) at the upper end of that range. Within 1.5 eV of the Fermi level it is lowest (0.33) at −1.40 eV."]}, "run_times": {"this_property": ["Our DFT code, r²SCAN single point with density of states (10 atoms, 275 k-points, 1,701-point k-mesh for the density of states): 26 s on 16 vCPUs (Intel Xeon)."]}}